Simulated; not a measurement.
{"formula": "HfTi2Pt4Sb4", "space_group": "I-42m", "property": "Seebeck coefficient against doping and temperature", "of": {"carriers": "electrons"}, "method": {"name": "Boltzmann equation at a constant relaxation time, on HSE06's bands with spin–orbit coupling, as our own script fitted them to its levels and r²SCAN's", "program": "The DFT code and BoltzTraP2 26.3.1", "known_error": "In our tests on 16 doped crystals with gaps under 1 eV in r²SCAN, it missed 66 measured coefficients by 20 μV/K in the median, and nine in ten by under 70."}, "notes": ["BoltzTraP2 interpolated the bands from 244 k-points that symmetry leaves distinct, and misses further points near the edges by about 3 meV.", "In an intermetallic compound of a transition metal, HSE06 can make the gap far too wide.", "Each mass is that of one parabolic band with as many electrons and the same conductivity or Seebeck coefficient.", "The values without an axis are for grains of all orientations side by side.", "While one sign of carrier conducts, the coefficient depends on how the relaxation time changes with energy, and not on its length. The second set of values has scattering in proportion to the density of states, which in doped crystals missed measurements by more, nearly always falling short, and sometimes had the wrong sign.", "Doping only moves the Fermi level in the static crystal's bands, which is crude at 10²¹ per cm³. Phonon drag and polarons are left out, and whether the crystal can be so doped or so heated isn't calculated.", "The remaining notes are on the crystal's structure and ground state.", "With spin–orbit coupling a gap in r²SCAN is usually too narrow, so it needn't be nearer the real one than the gap without."], "caution": "Some of these results are doubtful; see the notes after them.", "values": {"net_doping_per_cm3": [1e+18, 1e+19, 1e+20, 1e+21], "seebeck_coefficient_microvolt_per_K": {"300 K": [-563, -367, -191, -78], "600 K": [-688, -490, -298, -134], "900 K": [-738, -551, -355, -172]}, "seebeck_coefficient_with_scattering_by_density_of_states_microvolt_per_K": {"300 K": [-492, -296, -120, -39], "600 K": [-599, -402, -213, -70], "900 K": [-656, -466, -272, -100]}, "seebeck_coefficient_by_axis_microvolt_per_K": {"a": {"300 K": [-563, -367, -190, -85], "600 K": [-696, -498, -307, -144], "900 K": [-746, -564, -368, -184]}, "c": {"300 K": [-563, -368, -191, -71], "600 K": [-680, -483, -290, -123], "900 K": [-730, -539, -343, -159]}}, "conductivity_over_relaxation_time_1e18_per_ohm_m_s": {"300 K": [0.021, 0.21, 2.1, 21], "600 K": [0.02, 0.2, 2.0, 19], "900 K": [0.018, 0.18, 1.8, 17]}, "conductivity_over_relaxation_time_by_axis_1e18_per_ohm_m_s": {"a": {"300 K": [0.015, 0.15, 1.4, 15], "600 K": [0.014, 0.14, 1.4, 15], "900 K": [0.014, 0.13, 1.3, 13]}, "c": {"300 K": [0.035, 0.35, 3.4, 32], "600 K": [0.032, 0.32, 3.2, 29], "900 K": [0.028, 0.28, 2.7, 24]}}, "undoped_seebeck_coefficient_microvolt_per_K": {"900 K": 39}, "undoped_seebeck_coefficient_with_scattering_by_density_of_states_microvolt_per_K": {"900 K": -82}, "undoped_seebeck_coefficient_by_axis_microvolt_per_K": {"a": {"900 K": 193}, "c": {"900 K": -187}}, "undoped_conductivity_over_relaxation_time_1e18_per_ohm_m_s": {"900 K": 0.0028}, "undoped_conductivity_over_relaxation_time_by_axis_1e18_per_ohm_m_s": {"a": {"900 K": 0.0024}, "c": {"900 K": 0.0034}}, "undoped_carriers_of_each_sign_per_cm3": {"900 K": 7.3e+16}, "fermi_level_above_the_conduction_band_bottom_eV": {"300 K": [-0.1, -0.04, 0.03, 0.17], "600 K": [-0.27, -0.15, -0.02, 0.15], "900 K": [-0.47, -0.29, -0.11, 0.11]}, "conductivity_mass_in_electron_masses": {"300 K": [1.3, 1.3, 1.4, 1.4], "600 K": [1.4, 1.4, 1.4, 1.5], "900 K": [1.6, 1.6, 1.6, 1.7]}, "seebeck_mass_in_electron_masses": {"300 K": [1.7, 1.7, 1.9, 2.7], "600 K": [2.3, 2.3, 2.3, 2.6], "900 K": [2.4, 2.4, 2.4, 2.5]}, "highest_power_factor_over_relaxation_time_1e10_W_per_m_K2_s": {"300 K": 13, "600 K": 35, "900 K": 49}, "doping_at_that_power_factor_per_cm3": {"300 K": 9e+20, "600 K": 1e+21, "900 K": 1e+21}, "seebeck_coefficient_at_that_power_factor_microvolt_per_K": {"300 K": -84, "600 K": -134, "900 K": -172}, "with_a_coefficient_of_at_least_100_microvolt_per_K": {"highest_power_factor_over_relaxation_time_1e10_W_per_m_K2_s": {"300 K": 12}, "doping_at_that_power_factor_per_cm3": {"300 K": 6e+20}, "seebeck_coefficient_at_that_power_factor_microvolt_per_K": {"300 K": -101}}, "gap_of_these_bands_eV": 1.36}, "structure": {"cell": {"a": 6.268, "c": 12.271}, "sites": [["Hf", "2a", 0, 0, 0], ["Ti", "4d", 0, 0.5, 0.25], ["Pt", "8i", 0.2362, 0.2362, 0.1336], ["Sb", "4c", 0, 0.5, 0], ["Sb", "4e", 0, 0, 0.2663]], "relaxed_in": "r²SCAN", "starting_structure": "a calculated one from the Open Quantum Materials Database"}, "ground_state": {"method": "r²SCAN", "program": "dft", "energy_above_hull_meV_per_atom": 8, "magnetic_order": "none"}, "notes_on_the_results": {"notes": ["The bands are r²SCAN's, corrected by a fit to HSE06's own levels at 59 k-points. Near the edges the fit misses a point that is left out of it by about 18 meV, on average.", "The bands have a gap of 1.36 eV, against a gap of 0.91 eV in r²SCAN with spin–orbit coupling.", "Within 0.3 eV of their bottom, the conduction bands have minima at the zone-boundary point k = (0, 0, 1) (one valley), at the zone-boundary point k = (0, 0, 1) (one valley, 0.10 eV higher), at the zone-boundary point k = (0, 0, 1) (one valley, 0.12 eV higher) and at the zone-boundary point k = (0, 0, 1) (one valley, 0.20 eV higher). Here k is in the reciprocal axes of the conventional cell. Near the conduction band's bottom the fit misses one of HSE06's own levels by 57 meV, so a valley there may be only the fit's, and the electrons' masses and coefficients may be well off. Valleys with a barrier of under 15 meV between them count as one.", "The undoped crystal's own electrons and holes change the coefficient by 10 μV/K or more up to 10¹⁸ per cm³ at 900 K, and the second set's often at heavier doping and lower temperature too. Those values hang on the gap, and on giving electrons and holes the same relaxation time.", "The undoped values hang on the gap, and the coefficient above all on the assumption that electrons and holes have the same relaxation time. At 900 K the two sets disagree even in its sign, so the bands alone don't settle it. At 900 K they hold only for a perfect crystal, since a real one's defects can outnumber so few carriers. At 300 and 600 K the gap is too wide for the sums to give them.", "The highest power factor is sought among the dopings of 10¹⁷ to 10²¹ per cm³ that give the coefficient the carriers' own sign, and leave the Fermi level within 0.5 eV of the gap. At 600 and 900 K it is still rising at one of those limits. At 300 K its coefficient is under 100 μV/K in size, so the carriers' own conduction of heat would leave a poor thermoelectric.", "The remaining notes are on the crystal's structure and ground state.", "Without spin–orbit coupling, a narrow gap in r²SCAN of a compound of Sb, Te, Hg or Tl can be too wide as well as too narrow."]}, "run_times": {"this_property": ["r²SCAN+SOC single point with band energies, 7 runs (11 atoms, 36 k-points): from 11 s (bands at 20 k-points) to 89 s (bands at 66 k-points) on 16 vCPUs, summing to 5.6 min.", "r²SCAN+SOC single point with band energies, 2 runs (11 atoms, 36 k-points): 49 s (bands at 4 k-points) and 84 s (bands at 5 k-points) on 4 vCPUs (Intel Xeon).", "Gaussian-process model of a hybrid's correction to the bands, 5 runs: 1 to 4 s each on 4 vCPUs (AMD EPYC), summing to 12 s.", "HSE06+SOC single point with band energies, 5 runs (11 atoms, 16 k-points, light settings): from 1.7 min (bands at 9 k-points) to 6.8 min (bands at 12 k-points) on 16 vCPUs, summing to 19 min.", "BoltzTraP2, band interpolation and Boltzmann transport (11 atoms, 28 bands, 244 irreducible k-points): 19 s on 4 vCPUs (AMD EPYC).", "BoltzTraP2, band interpolation and search for valleys (11 atoms, 28 bands, 244 irreducible k-points): 15 s on 4 vCPUs (AMD EPYC).", "Together these used 6.7 vCPU-hours."]}}